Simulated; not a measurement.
{"material": "AlN with Be on 4.17% of the cation sites and Si on 4.17% of the cation sites, stress-free", "series": ["AlN with 2 X on cation sites and 2 Si on cation sites, in a cell of 48 formula units, stress-free: the element X changes", "AlN with 2 Be on cation sites and 2 X on cation sites, in a cell of 48 formula units, stress-free: the element X changes", "AlN with n Be on cation sites and n Si on cation sites, in a cell of 48 formula units, stress-free: the number n changes"], "method": "Plane-wave PAW DFT in our DFT code, with static nuclei, in a neutral periodic cell of 48 formula units, Al44Be2Si2N48. Structures were searched with the learned potential PET-MAD, which also proposed the steps, and relaxed on r²SCAN+rVV10's forces at the k-point (¼, ¼, ¼). Values in r²SCAN, PBEsol and LDA are each relaxed again in that functional, on its own lattice, and HSE06's are single points on the r²SCAN+rVV10 structures. Energies, gaps and charges are taken on four k-points that include Γ, after a search for lower electronic states, which also tries spin in the main method, and in the others if the gap is narrow. A gap is between the last filled and the first empty level there, a defect's included. The smooth cutoff is centred at 570 eV, or 510 eV in HSE06. The cell's size and c/a are free, and it keeps its hexagonal shape. The cations are in one fixed quasi-random arrangement. Coordinations are Hoppe's effective ones, with their weighted bond lengths. The dopants' and vacancies' sites aren't searched again in the reversed state, so it can differ in energy. Uniform reversal is a climbing elastic band on which the columns of atoms along c are held in step. The atoms are otherwise free. A barrier is its top over the starting state. That top wasn't tested for a second unstable direction, so a lower way may lie beside it. The polarisation is half the charge that a reversal moves along c, by Berry phases. Those phases, and the images' and the reversed state's energies, are at (¼, ¼, ¼). The steepest slope is the field along c at which the band's own path would run downhill throughout. Nothing is relaxed in a field, so it only estimates the intrinsic coercive field. Real films switch by nuclei and moving walls, at lower fields. The free path holds no atoms, and its barrier depends on the cell's size. It was searched with PET-MAD, on which its way between the saddles rests. The other methods have only the saddle that is highest in the main one.", "known_errors": ["The checks against measurements give mean differences, for r²SCAN+rVV10 unless another method is named. Our marks were set beforehand. A value's is in brackets, and changes between compositions or stresses have to be within 50% of their size, with 80% going the right way.", "The polarisation, against the remanent one of AlScN, AlBN, AlYN, AlGdN, GaScN and ZnMgO films: 7% off on 15 values (mark 10%); the changes are 37% off; 6 of 6 go the right way. This met our marks.", "The steepest slope of a uniform reversal's energy against its polarisation, in stress-free cells, against alloy films' coercive fields: 4.0 times as large on 9 values (mark 50%). This missed our marks. In clamped AlScN it's 6 times. Films switch by nuclei and moving walls.", "That slope's relative changes, against those of coercive fields: the changes are 39% off; 12 of 14 go the right way. This met our marks.", "Barriers have no measured values. Other dopants weren't checked, nor the effects of vacancies.", "VASP's r²SCAN+rVV10 differs by 1% on 6 barriers (of 228 meV per formula unit on average).", "In undoped crystals, on 24 barriers (of 409 meV per formula unit on average), the differences from the RPA are 3% for r²SCAN+rVV10, 4% for r²SCAN, 8% for PBEsol, 4% for LDA and 2% for HSE06.", "The free path is searched twice, the second time harder, and the lower sound one is kept. ", "Our DFT code warns that the Berry phases' mesh is coarse, but 2×2×4 k-points changed 7 polarisations by 0.2% at most.", "Another quasi-random arrangement of the dopants changed 12 uniform barriers by 4% on average, and 19 meV per formula unit at most."], "starting_state": {"r²SCAN+rVV10": {"a_A": 3.087, "c_A": 4.948, "c_over_a": 1.603, "mean_u": 0.3814, "least_and_most_buckling_of_a_column_A": [0.56, 0.65], "volume_per_cation_site_A3": 20.42, "by_element": {"Al": {"coordination": 4.0, "bond_A": 1.885, "bader_charge_e": 2.5}, "Be": {"coordination": 3.9, "bond_A": 1.822, "bader_charge_e": 1.73}, "Si": {"coordination": 4.0, "bond_A": 1.772, "bader_charge_e": 3.15}, "N": {"coordination": 4.0, "bond_A": 1.876, "bader_charge_e": -2.5}}}, "gap_eV": {"r²SCAN+rVV10": 4.77, "HSE06": 5.53}}, "uniform_reversal": {"by the layered hexagonal structure": {"motion": "Each buckled layer flattens, and buckles the other way.", "barrier_meV_per_formula_unit": {"r²SCAN+rVV10": 241.1, "r²SCAN": 250.3, "PBEsol": 206.9, "LDA": 205.7, "HSE06": 238.4}, "polarisation_uC_per_cm2": {"r²SCAN+rVV10": 136.6, "r²SCAN": 136.4, "PBEsol": 135.5, "LDA": 137.7}, "steepest_slope_as_a_field_there_and_back_MV_per_cm": {"r²SCAN+rVV10": [32.2, 32.3], "r²SCAN": [32.8, 33.1], "PBEsol": [28.4, 28.8], "LDA": [28.5, 28.7]}, "reversed_state's_energy_meV_per_formula_unit": {"r²SCAN+rVV10": -0.6, "r²SCAN": -0.6, "PBEsol": -0.7, "LDA": -0.8}, "r²SCAN+rVV10": {"anions'_mean_travel_against_the_cations_A": 1.172, "effective_charge_of_an_anion_over_that_travel_e": -2.97, "images": {"charge_switched_uC_per_cm2": [0.0, 8.5, 22.6, 43.3, 74.7, 118.5, 160.5, 186.0, 214.6, 236.4, 253.3, 264.9, 273.3], "energy_meV_per_formula_unit": [0.0, 19.1, 75.7, 151.4, 219.2, 240.8, 241.4, 233.1, 191.9, 130.3, 64.5, 18.2, -0.6], "largest_force_left_eV_per_A": 0.07}}, "top": {"r²SCAN+rVV10": {"a_A": 3.253, "c_A": 4.194, "c_over_a": 1.29, "mean_u": 0.5194, "least_and_most_buckling_of_a_column_A": [-0.09, -0.06], "volume_per_cation_site_A3": 19.21, "by_element": {"Al": {"coordination": 4.5, "bond_A": 1.93, "bader_charge_e": 2.53}, "Be": {"coordination": 3.7, "bond_A": 1.829, "bader_charge_e": 1.75}, "Si": {"coordination": 4.3, "bond_A": 1.817, "bader_charge_e": 3.17}, "N": {"coordination": 4.4, "bond_A": 1.92, "bader_charge_e": -2.52}}}, "gap_eV": {"r²SCAN+rVV10": 3.88, "HSE06": 4.61}}}}, "lowest_free_path_found": {"search": "PET-MAD relaxed 10 paths, towards 1 reversed state. The one that was kept, by its r²SCAN+rVV10 top, began as the route by the layered hexagonal structure, taken by single columns. It has 21 high summits in PET-MAD, of which r²SCAN+rVV10 refined 1.", "barrier_meV_per_formula_unit": {"r²SCAN+rVV10": 88.5, "r²SCAN": 85.0, "PBEsol": 86.7, "LDA": 89.8, "HSE06": 85.8}, "r²SCAN+rVV10": {"barrier_eV_per_cell": 4.25, "barrier_over_the_lowest_uniform_one": 0.37, "columns_at_the_top": {"under a fifth of the way": 18, "on their way": 1, "over four fifths of the way": 5}}, "top": {"r²SCAN+rVV10": {"a_A": 3.098, "c_A": 5.006, "c_over_a": 1.616, "mean_u": 0.4357, "least_and_most_buckling_of_a_column_A": [-0.61, 0.68], "volume_per_cation_site_A3": 20.81, "by_element": {"Al": {"coordination": 3.9, "bond_A": 1.881, "bader_charge_e": 2.5}, "Be": {"coordination": 3.9, "bond_A": 1.819, "bader_charge_e": 1.73}, "Si": {"coordination": 4.0, "bond_A": 1.771, "bader_charge_e": 3.16}, "N": {"coordination": 3.9, "bond_A": 1.872, "bader_charge_e": -2.5}}}, "gap_eV": {"r²SCAN+rVV10": 4.18, "HSE06": 4.91}}}, "changes": {"from": "AlN, stress-free", "the barrier to uniform reversal by the layered hexagonal structure, in meV per formula unit": {"r²SCAN+rVV10": 14.9, "r²SCAN": 15.5, "PBEsol": 12.4, "LDA": 11.6, "HSE06": 14.8, "methods_agree_on_the_sign": "yes"}, "the barrier on the lowest free path found, in meV per formula unit": {"r²SCAN+rVV10": -6.5, "r²SCAN": -6.4, "PBEsol": -5.8, "LDA": -6.2, "HSE06": -6.2, "methods_agree_on_the_sign": "yes"}, "the polarisation that reverses by the layered hexagonal structure, in μC/cm²": {"r²SCAN+rVV10": 1.6, "r²SCAN": 1.7, "PBEsol": 1.7, "LDA": 1.7, "methods_agree_on_the_sign": "yes"}}, "r²SCAN+rVV10_structure_at_the_top_by_the_layered_hexagonal_structure": {"cell_A": [[9.758, 0.0, 0.0], [0.0, 11.267, 0.0], [0.0, 0.0, 8.389]], "fractional_positions": {"Al": "0.0012 0.9987 0.9654; 0.1688 0.2483 0.9648; 0.9998 0.1669 0.2163; 0.1678 0.4163 0.2123; 0.0033 0.9996 0.4657; 0.1704 0.2470 0.4662; 0.0000 0.1665 0.7147; 0.1698 0.4151 0.7187; 0.9998 0.5002 0.9637; 0.1667 0.7514 0.9647; 0.0003 0.6657 0.2169; 0.1693 0.9179 0.2207; 0.0016 0.5002 0.4668; 0.1689 0.7516 0.4660; 0.0011 0.6671 0.7138; 0.1723 0.9195 0.7100; 0.3341 0.0006 0.9743; 0.4981 0.2539 0.9597; 0.3358 0.1654 0.2210; 0.4985 0.4176 0.2212; 0.4968 0.2504 0.4713; 0.3353 0.1641 0.7105; 0.3380 0.4974 0.9567; 0.5005 0.7515 0.9615; 0.3339 0.6639 0.2124; 0.4992 0.9176 0.2221; 0.4990 0.7509 0.4698; 0.3346 0.6642 0.7186; 0.4952 0.9199 0.7086; 0.6645 0.0001 0.9647; 0.8328 0.2500 0.9660; 0.6644 0.1681 0.2155; 0.8323 0.4191 0.2163; 0.6631 0.0013 0.4663; 0.8328 0.2499 0.4650; 0.6643 0.1699 0.7155; 0.8313 0.4164 0.7145; 0.6623 0.4977 0.9556; 0.8328 0.7502 0.9624; 0.8311 0.9177 0.2170; 0.6625 0.4999 0.4759; 0.8322 0.7503 0.4693; 0.6647 0.6650 0.7144; 0.8322 0.9180 0.7139", "Be": "0.3329 0.0006 0.4558; 0.4991 0.4143 0.7127", "Si": "0.3353 0.4988 0.4723; 0.6660 0.6650 0.2163", "N": "0.9990 0.9989 0.2269; 0.1667 0.2511 0.2272; 0.9999 0.1677 0.4745; 0.1762 0.4205 0.4779; 0.0006 0.9991 0.7236; 0.1670 0.2493 0.7234; 0.0003 0.1664 0.9760; 0.1689 0.4179 0.9719; 0.0012 0.4991 0.2268; 0.1688 0.7486 0.2270; 0.9998 0.6680 0.4734; 0.1744 0.9188 0.4727; 0.0008 0.4998 0.7232; 0.1685 0.7494 0.7231; 0.9995 0.6671 0.9768; 0.1651 0.9151 0.9776; 0.3342 0.9996 0.2136; 0.5010 0.2515 0.2303; 0.3337 0.1592 0.4732; 0.4913 0.4218 0.4632; 0.3344 0.0009 0.7372; 0.4987 0.2586 0.7204; 0.3349 0.1696 0.9777; 0.4999 0.4183 0.9860; 0.3304 0.5007 0.2357; 0.5081 0.7429 0.2274; 0.3344 0.6576 0.4765; 0.4926 0.9176 0.4703; 0.3408 0.4963 0.7145; 0.5003 0.7504 0.7229; 0.3346 0.6645 0.9732; 0.5023 0.9139 0.9801; 0.6665 0.0014 0.2271; 0.8321 0.2520 0.2242; 0.6664 0.1684 0.4770; 0.8324 0.4177 0.4750; 0.6646 0.0007 0.7233; 0.8339 0.2506 0.7263; 0.6647 0.1676 0.9736; 0.8315 0.4187 0.9752; 0.6675 0.5098 0.2300; 0.8232 0.7448 0.2255; 0.6658 0.6674 0.4707; 0.8328 0.9161 0.4744; 0.6594 0.4978 0.7207; 0.8315 0.7485 0.7250; 0.6660 0.6652 0.9816; 0.8325 0.9160 0.9760"}}, "run_times": ["one route's r²SCAN+rVV10 relaxations and elastic bands in our DFT code, with starts and steps from PET-MAD (96 atoms): 1,027 s on 8 vCPUs (AMD EPYC 9755).", "a search for paths with PET-MAD, and its r²SCAN+rVV10 saddles in our DFT code, 2 runs (96 atoms): 2,460 to 4,652 s each on 16 vCPUs (AMD EPYC 9755, Intel Xeon 6975P-C).", "r²SCAN+rVV10 single points in our DFT code, with a search for lower electronic states and Bader charges (96 atoms): 354 s on 8 vCPUs (AMD EPYC 9755).", "the phases, bands and saddle relaxed again in r²SCAN, in our DFT code, with steps from PET-MAD (96 atoms): 288 s on 8 vCPUs (AMD EPYC 9755).", "r²SCAN single points in our DFT code, with a search for lower electronic states (96 atoms): 96 s on 8 vCPUs (AMD EPYC 9755).", "the phases, bands and saddle relaxed again in PBEsol, in our DFT code, with steps from PET-MAD (96 atoms): 973 s on 8 vCPUs (AMD EPYC 9755).", "PBEsol single points in our DFT code, with a search for lower electronic states (96 atoms): 59 s on 8 vCPUs (AMD EPYC 9755).", "the phases, bands and saddle relaxed again in LDA, in our DFT code, with steps from PET-MAD (96 atoms): 553 s on 8 vCPUs (AMD EPYC 9755).", "LDA single points in our DFT code, with a search for lower electronic states (96 atoms): 40 s on 8 vCPUs (AMD EPYC 9755).", "HSE06 single points in our DFT code, with a search for lower electronic states (96 atoms): 29 s on one H100.", "r²SCAN+rVV10 single points in our DFT code, with a search for lower electronic states and Berry phases (96 atoms): 123 s on 8 vCPUs (AMD EPYC 9755).", "r²SCAN single points in our DFT code, with a search for lower electronic states and Berry phases (96 atoms): 145 s on 8 vCPUs (AMD EPYC 9755).", "PBEsol single points in our DFT code, with a search for lower electronic states and Berry phases (96 atoms): 109 s on 8 vCPUs (AMD EPYC 9755).", "LDA single points in our DFT code, with a search for lower electronic states and Berry phases (96 atoms): 56 s on 8 vCPUs (AMD EPYC 9755)."]}